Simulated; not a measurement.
{"material": "amorphous Ge₂₈Se₃₉Te₃₃", "family": "selector and phase-change alloys", "design": {"base": "Se", "second": "Te", "second_percent": 33, "third": "Ge", "third_percent": 28, "fourth": null, "fourth_percent": 0}, "nominal_atomic_percent": {"Ge": 28.0, "Se": 39.0, "Te": 33.0}, "method": "A learned potential (a NEP) cooled 6 melts of about 100 atoms (starting temperature 1200 K) at 0.7 K/ps, under 0.3 GPa, and another, PET-MAD, annealed them. r²SCAN+rVV10 then relaxed each glass's atoms and volume at 0 K. The melts were cooled under a load, which was chosen to bring six trial glasses near their measured densities. So fast a quench leaves more disorder than a real glass has, and the composition may really crystallise or unmix. VASP then calculated the cells in r²SCAN+rVV10 at one k-point, without spin. A cell counts as relaxed if no force is over 0.15 eV/Å. A learned potential proposes how the ions follow a strain or a field, and directions in which it slides are pinned. That can leave one cell's modulus a fifth too high. The moduli are Voigt's averages, an upper bound. Neighbours are counted within 0.4 Å of the sum of their covalent radii but not across four-membered rings, and their means are over the atoms. The mean bond length averages each kind of bond's median. The formation energy is from the elements' crystals and molecules, whose runs had their own cutoff and k-meshes, with no correction. The electrons' responses are plain r²SCAN's. The spectrum is of independent electrons on a finer mesh, with the empty bands raised by HSE06's shift. Tauc's line is fitted where α is 100,000 to 400,000 per cm. The index is at 1550 nm, from that spectrum alone. The index leaves out the defects' absorption, below the Tauc gap or under 0.25 eV in r²SCAN. A nearly gapless cell's index can be a fifth from the others'.", "check_against_measurements": {"summary": "Against measurements on chalcogenide films and glasses, this method's mean error, and its root-mean-square error in a change, were: density 3% low and 4% (32 cases, and 1 with no value); Young's modulus 14% low and 20% (32 cases); index 7% high and 11% (18 cases); dielectric constant κ 4% high and 24% (8 cases, and 2 with no value); Tauc gap 22% low and 29% (27 cases). Over amorphous materials of all sorts, they were 1% high and 2% for 50 bond lengths, and 1% high and 13% for 53 coordination numbers. Between like materials the Tauc gap did no better than predicting no change. There were too few cases to judge dielectric constant κ. No formation energy or thermal conductivity was compared.", "properties": {"density": {"bar": "met", "least_change_taken_as_resolved": "10%"}, "Young's modulus": {"bar": "missed, with an error in a change of 20%, against a bar of 13% and 44% for predicting no change", "least_change_taken_as_resolved": "22%"}, "refractive index": {"bar": "missed, with an error in a change of 11%, against a bar of 3.5% and 22% for predicting no change", "least_change_taken_as_resolved": "13%"}, "mean bond length": {"bar": "missed, with an error in a change of 2.7% among films, against a bar of 2% and 22% for predicting no change", "least_change_taken_as_resolved": "4%"}, "mean coordination number": {"bar": "missed, with an error in a change of 13% (15% among films), against a bar of 10% and 69% for predicting no change", "least_change_taken_as_resolved": "17%"}}, "failed": {"Tauc gap, between like materials": "an error in a change of 29%, against a bar of 9% and 24% for predicting no change"}}, "remarks": ["Tauc's line is fitted to the cells' mean r²SCAN spectrum of independent electrons, raised by that much, where α is 100,000 to 400,000 cm⁻¹."], "density_g_per_cm3": {"mean": 4.73, "standard_error": 0.04, "cells": 6}, "youngs_modulus_gpa": {"mean": 17.692, "standard_error": 0.673, "cells": 6}, "refractive_index": {"mean": 3.176, "standard_error": 0.108, "cells": 4}, "static_dielectric_constant": {"mean": 14.143, "standard_error": 1.393, "cells": 4}, "tauc_gap_ev": {"mean": 0.942, "standard_error": 0.057, "cells": 4}, "mean_coordination": {"mean": 2.587, "standard_error": 0.011, "cells": 6}, "mean_bond_length_angstrom": {"mean": 2.506, "standard_error": 0.003, "cells": 6}, "formation_energy_ev_per_atom": {"mean": -0.087, "standard_error": 0.002, "cells": 6}, "reuss_lower_bound_on_youngs_modulus_gpa": 15.615, "neighbours": {"Ge": {"Ge": {"number": 0.119, "median_distance_angstrom": 2.505}, "Se": {"number": 2.625, "median_distance_angstrom": 2.389}, "Te": {"number": 1.185, "median_distance_angstrom": 2.62}}, "Se": {"Ge": {"number": 1.885, "median_distance_angstrom": 2.389}, "Te": {"number": 0.132, "median_distance_angstrom": 2.57}}, "Te": {"Ge": {"number": 1.005, "median_distance_angstrom": 2.62}, "Se": {"number": 0.157, "median_distance_angstrom": 2.57}, "Te": {"number": 0.949, "median_distance_angstrom": 2.793}}}, "spectrum": {"note": "Near and below the gap it includes the defect states that so fast a quench leaves.", "photon_energy_ev": [0.4, 0.9, 1.4, 1.9, 2.4, 2.9, 3.4, 3.9], "epsilon_2": [0.0, 1.168, 2.173, 5.572, 7.579, 8.646, 8.241, 7.407]}, "notes_on_the_results": {"remarks": ["HSE06's highest filled and lowest empty levels at Γ, which may be a defect's, lie 1.38, 1.03, 0.65, 1.06 eV apart in the cells. It puts the six levels on each side of the gap 0.43 eV further apart, on average, than r²SCAN does.", "The cells' own indices are 2.891, 3.372, 3.316, 3.102, and those cells' mean density is 4.698 g/cm³."]}, "run_times": ["melt and quench on a learned NEP in LAMMPS, and an anneal on PET-MAD-S 1.6, 6 runs (100 atoms): 1,744 to 1,828 s each on 4 vCPUs (AMD EPYC).", "r²SCAN+rVV10 relaxation in VASP, 6 runs (100 atoms): 494 to 1,446 s each on 16 vCPUs (AMD EPYC, Intel Xeon).", "r²SCAN response to a field in VASP, 4 runs (100 atoms): 2,723 to 3,867 s each on 16 vCPUs (AMD EPYC).", "r²SCAN+rVV10 force constants in VASP, 4 runs (100 atoms): 747 to 1,000 s each on 16 vCPUs (AMD EPYC).", "r²SCAN+rVV10 elastic constants in VASP, 6 runs (100 atoms): 842 to 1,830 s each on 16 vCPUs (AMD EPYC, Intel Xeon).", "HSE06 levels in VASP, 4 runs (100 atoms): 179 to 280 s each on 16 vCPUs (AMD EPYC).", "r²SCAN optical spectrum in VASP, 4 runs (100 atoms): 497 to 1,348 s each on 16 vCPUs (AMD EPYC, Intel Xeon)."]}